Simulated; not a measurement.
{"series": "Ions by the loss of OH from TiClₙ(OH)2, in the gas", "what_changes": "the number of Cl ligands, n", "about": "These values are gathered from the members' own records, and the series may have further members that aren't given here. A pair of members is compared in the methods that have both. The methods disagree on it if two put it in opposite orders, each by more than any stated margin, and it's otherwise too close to tell if one is within that margin. Signs are counted likewise. A percentage is null where the mean size is within the margin. Agreement between methods doesn't show that they're right.", "quantities": [{"quantity": "the threshold at 0 K of dissociative attachment, with the electron on what is lost, in eV", "methods_and_checks": ["A threshold is the least energy that an electron has to bring for the parts at rest, with no barrier or resonance calculated, and a negative one means that the step gives out energy. Single points in PySCF, in a triple-zeta basis with diffuse functions (quadruple zeta for CCSD(T)), on ωB97X-D3(BJ) structures, with a shared spin–orbit shift and, unless the value is vertical, zero-point energy. A member may never have been made. Each ion has the lowest form that any start reached. Other isomers weren't searched for, and may lie lower. Thresholds of attachment aren't checked against measurements."], "members": [{"member": "e⁻ + TiCl(OH)2 → TiCl(OH) + OH⁻", "ωB97M-V": 3.28, "PBE0-D3(BJ)": 3.34, "r²SCAN-D4": 3.47, "B2GP-PLYP-D3(BJ)": 3.29, "CCSD(T)": 3.42}, {"member": "e⁻ + TiCl2(OH)2 → TiCl2(OH) + OH⁻", "ωB97M-V": 2.5, "PBE0-D3(BJ)": 2.69, "r²SCAN-D4": 2.98, "B2GP-PLYP-D3(BJ)": 2.73, "CCSD(T)": 2.73}], "agreement": {"margin": 0.05, "all methods": {"on_each_member's_sign": {"agree": 2, "disagree": 0}, "on_each_pair's_order": {"agree": 1, "disagree": 0}}, "PBE0-D3(BJ) against ωB97M-V": {"on_each_member's_sign": {"agree": 2, "disagree": 0}, "on_each_pair's_order": {"agree": 1, "disagree": 0}, "mean_difference": 0.125, "mean_absolute_difference_as_percent_of_the_mean_size": 4.3, "mean_absolute_difference_in_changes_between_members_as_percent_of_their_mean_size": 16.7}, "r²SCAN-D4 against ωB97M-V": {"on_each_member's_sign": {"agree": 2, "disagree": 0}, "on_each_pair's_order": {"agree": 1, "disagree": 0}, "mean_difference": 0.335, "mean_absolute_difference_as_percent_of_the_mean_size": 11.6, "mean_absolute_difference_in_changes_between_members_as_percent_of_their_mean_size": 37.2}, "B2GP-PLYP-D3(BJ) against ωB97M-V": {"on_each_member's_sign": {"agree": 2, "disagree": 0}, "on_each_pair's_order": {"agree": 1, "disagree": 0}, "mean_difference": 0.12, "mean_absolute_difference_as_percent_of_the_mean_size": 4.2, "mean_absolute_difference_in_changes_between_members_as_percent_of_their_mean_size": 28.2}, "CCSD(T) against ωB97M-V": {"on_each_member's_sign": {"agree": 2, "disagree": 0}, "on_each_pair's_order": {"agree": 1, "disagree": 0}, "mean_difference": 0.185, "mean_absolute_difference_as_percent_of_the_mean_size": 6.4, "mean_absolute_difference_in_changes_between_members_as_percent_of_their_mean_size": 11.5}}}, {"quantity": "the threshold at 0 K of dissociative ionisation, in eV", "methods_and_checks": ["A threshold is the least energy that an electron has to bring for the parts at rest, with no barrier or resonance calculated, and a negative one means that the step gives out energy. Single points in PySCF, in a triple-zeta basis with diffuse functions (quadruple zeta for CCSD(T)), on ωB97X-D3(BJ) structures, with a shared spin–orbit shift and, unless the value is vertical, zero-point energy. A member may never have been made. Each ion has the lowest form that any start reached. Other isomers weren't searched for, and may lie lower. The check that follows covers only the members that are marked as within it. On 16 measured thresholds of dissociative ionisation (of halomethanes, three hydrides and three carbonyls), ωB97M-V is off by a mean of 0.25 eV (2.1%), which passes the limit of 3% that was set beforehand, as do its trends."], "members": [{"member": "e⁻ + TiCl(OH)2 → TiCl(OH)⁺ + OH + 2 e⁻", "ωB97M-V": 12.4, "PBE0-D3(BJ)": 12.32, "r²SCAN-D4": 12.43, "B2GP-PLYP-D3(BJ)": 12.46, "CCSD(T)": 12.66}, {"member": "e⁻ + TiCl2(OH)2 → TiCl2(OH)⁺ + OH + 2 e⁻", "ωB97M-V": 12.88, "PBE0-D3(BJ)": 12.76, "r²SCAN-D4": 12.8, "B2GP-PLYP-D3(BJ)": 12.83, "CCSD(T)": 12.96}], "agreement": {"margin": 0.05, "all methods": {"on_each_member's_sign": {"agree": 2, "disagree": 0}, "on_each_pair's_order": {"agree": 1, "disagree": 0}}, "PBE0-D3(BJ) against ωB97M-V": {"on_each_member's_sign": {"agree": 2, "disagree": 0}, "on_each_pair's_order": {"agree": 1, "disagree": 0}, "mean_difference": -0.1, "mean_absolute_difference_as_percent_of_the_mean_size": 0.8, "mean_absolute_difference_in_changes_between_members_as_percent_of_their_mean_size": 8.3}, "r²SCAN-D4 against ωB97M-V": {"on_each_member's_sign": {"agree": 2, "disagree": 0}, "on_each_pair's_order": {"agree": 1, "disagree": 0}, "mean_difference": -0.025, "mean_absolute_difference_as_percent_of_the_mean_size": 0.4, "mean_absolute_difference_in_changes_between_members_as_percent_of_their_mean_size": 22.9}, "B2GP-PLYP-D3(BJ) against ωB97M-V": {"on_each_member's_sign": {"agree": 2, "disagree": 0}, "on_each_pair's_order": {"agree": 1, "disagree": 0}, "mean_difference": 0.005, "mean_absolute_difference_as_percent_of_the_mean_size": 0.4, "mean_absolute_difference_in_changes_between_members_as_percent_of_their_mean_size": 22.9}, "CCSD(T) against ωB97M-V": {"on_each_member's_sign": {"agree": 2, "disagree": 0}, "on_each_pair's_order": {"agree": 1, "disagree": 0}, "mean_difference": 0.17, "mean_absolute_difference_as_percent_of_the_mean_size": 1.3, "mean_absolute_difference_in_changes_between_members_as_percent_of_their_mean_size": 37.5}}}, {"quantity": "the threshold at 0 K of dissociative attachment, with the electron on what remains, in eV", "methods_and_checks": ["A threshold is the least energy that an electron has to bring for the parts at rest, with no barrier or resonance calculated, and a negative one means that the step gives out energy. Single points in PySCF, in a triple-zeta basis with diffuse functions (quadruple zeta for CCSD(T)), on ωB97X-D3(BJ) structures, with a shared spin–orbit shift and, unless the value is vertical, zero-point energy. A member may never have been made. Each ion has the lowest form that any start reached. Other isomers weren't searched for, and may lie lower. Thresholds of attachment aren't checked against measurements."], "members": [{"member": "e⁻ + TiCl(OH)2 → TiCl(OH)⁻ + OH", "note": "In the reference determinant of B2GP-PLYP-D3(BJ), TiCl(OH)⁻ is a mixture of spins (⟨S²⟩ is 1.08, against 0.75 for a pure doublet), which makes B2GP-PLYP-D3(BJ) less sure.", "ωB97M-V": 4.07, "PBE0-D3(BJ)": 4.24, "r²SCAN-D4": 4.39, "B2GP-PLYP-D3(BJ)": 4.32, "CCSD(T)": 4.29}, {"member": "e⁻ + TiCl2(OH)2 → TiCl2(OH)⁻ + OH", "note": "ωB97M-V is 0.47 eV from CCSD(T) for this value, so the main value is unsure. CCSD(T) is unsure, since its triples move it by 0.79 eV for this value. Its own record has more doubts.", "ωB97M-V": 2.75, "PBE0-D3(BJ)": 2.91, "r²SCAN-D4": 3.39, "B2GP-PLYP-D3(BJ)": 3.15, "CCSD(T)": 3.23}], "agreement": {"margin": 0.05, "all methods": {"on_each_member's_sign": {"agree": 2, "disagree": 0}, "on_each_pair's_order": {"agree": 1, "disagree": 0}}, "PBE0-D3(BJ) against ωB97M-V": {"on_each_member's_sign": {"agree": 2, "disagree": 0}, "on_each_pair's_order": {"agree": 1, "disagree": 0}, "mean_difference": 0.165, "mean_absolute_difference_as_percent_of_the_mean_size": 4.8, "mean_absolute_difference_in_changes_between_members_as_percent_of_their_mean_size": 0.8}, "r²SCAN-D4 against ωB97M-V": {"on_each_member's_sign": {"agree": 2, "disagree": 0}, "on_each_pair's_order": {"agree": 1, "disagree": 0}, "mean_difference": 0.48, "mean_absolute_difference_as_percent_of_the_mean_size": 14.1, "mean_absolute_difference_in_changes_between_members_as_percent_of_their_mean_size": 24.2}, "B2GP-PLYP-D3(BJ) against ωB97M-V": {"on_each_member's_sign": {"agree": 2, "disagree": 0}, "on_each_pair's_order": {"agree": 1, "disagree": 0}, "mean_difference": 0.325, "mean_absolute_difference_as_percent_of_the_mean_size": 9.5, "mean_absolute_difference_in_changes_between_members_as_percent_of_their_mean_size": 11.4}, "CCSD(T) against ωB97M-V": {"on_each_member's_sign": {"agree": 2, "disagree": 0}, "on_each_pair's_order": {"agree": 1, "disagree": 0}, "mean_difference": 0.35, "mean_absolute_difference_as_percent_of_the_mean_size": 10.3, "mean_absolute_difference_in_changes_between_members_as_percent_of_their_mean_size": 19.7}}}]}